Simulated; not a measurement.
{"formula": "Pt2Ge", "space_group": "P-62m", "property": "surface energy and work function", "of": {"face": "(1 0 -1 0)", "termination": "Pt, with Ge at 0.26 Å, Pt at 0.55 Å and Pt2Ge at 2.20 Å beneath it as cut"}, "method": {"name": "r²SCAN on a slab", "program": "dft", "known_error": "In our r²SCAN tests, work functions were 0.2 eV too low on average and up to 0.7 (37 faces of 16 crystals), and five elements' mean surface energies within 21% of measurement; compounds' are untested."}, "notes": ["The surface stress is rough: in our test on one face of a metal, it went from 0.8 to 1.9 N/m with the mesh and the thickness.", "The cut breaks 25.1 Pt–Ge (2.43 to 2.76 Å) and 16.7 Pt–Pt (2.89 Å) bonds per nm², for the two new faces together.", "The slab is bare and stoichiometric. A learned potential (PET-OMat) chose its cut and starting positions, from which r²SCAN relaxed it, with its middle held. A reconstruction may have been missed, and no other thickness was tried.", "The values leave out spin–orbit coupling.", "The remaining notes are on the crystal's structure and ground state.", "A real form can lie above another if it is made at high pressure or temperature. DFT can also misrank two forms, as r²SCAN puts rutile above anatase, and hcp Co above bcc."], "values": {"surface_energy_J_per_m2": 1.45, "work_function_eV": 5.05, "tensile_surface_stress_averaged_over_directions_N_per_m": 2.5, "outer_atoms_move_out_from_slab_middle_A": {"Pt": -0.2}}, "structure": {"cell": {"a": 6.724, "c": 3.558}, "sites": [["Pt", "3f", 0.3782, 0, 0], ["Pt", "3g", 0.7171, 0, 0.5], ["Ge", "1a", 0, 0, 0], ["Ge", "2d", "1/3", "2/3", 0.5]], "relaxed_in": "r²SCAN", "starting_structure": "a calculated one from the Materials Project", "slab": {"atoms": 27, "thickness_A": 17.5, "surface_cell": {"a": 3.56, "b": 6.72, "gamma": 90.0}}}, "ground_state": {"method": "r²SCAN", "program": "dft", "energy_above_hull_meV_per_atom": 69, "magnetic_order": "none"}, "notes_on_the_results": {"notes": ["The remaining notes are on the crystal's structure and ground state.", "The crystal lies 69 meV per atom above another structure of this formula, one built by analogy with a form of Pt₂Si, in space group I4/mmm."]}, "run_times": {"this_property": ["The learned potential PET-OMat, first guess at the structure, which DFT may not use (9 atoms): 8 s on 4 vCPUs (Intel Xeon).", "The learned potential PET-OMat, screening and relaxations of candidate slabs, 3 runs (at most 112 atoms): from 67 s (1 face) to 11 min (12 faces) on 16 vCPUs, summing to 14 min.", "r²SCAN relaxation in a fixed cell, 4 runs (cell with vacuum): from 72 s (27 atoms, 66 k-points, 5 steps) to 5.3 min (90 atoms, 15 k-points, 6 steps) on 16 vCPUs (AMD EPYC), summing to 11 min.", "r²SCAN single point, 6 runs: from 59 s (18 atoms, 855 k-points) to 4.7 min (90 atoms, 32 k-points, cell with vacuum) on 16 vCPUs (AMD EPYC), summing to 13 min.", "r²SCAN single point, 2 runs (9 atoms, 1,728 k-points): 2.3 min each on 4 vCPUs (AMD EPYC).", "Together these used 11 vCPU-hours.", "These runs were for 4 cuts of its faces together."]}}